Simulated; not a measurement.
{"formula": "C4H7CdIN2OS2", "space_group": "P2_1/c", "property": "orbital make-up of the electronic states", "method": {"name": "r²SCAN+rVV10, with Löwdin's projections of the states", "program": "our DFT code", "known_error": "In our tests on 61 crystals, our DFT code and VASP agreed within 0.05 eV on a centre and 1 point on a share nine times in ten, but another choice of orbitals often changes a share by 10 to 60% of itself, and typically moves a centre by 0.1 eV, or by 0.3 for an early metal's d and 0.7 for a metal's p."}, "notes": ["Our DFT code projects the states on free atoms' orbitals, made orthogonal by Löwdin's method, and our own script averages over energy, so counts and shares are approximate.", "A shell's centre is the mean energy of the middle 80% of its filled states, over all its element's atoms, and its marks are the means around their 10% and 90% points. Its count includes its share of the bonds, so a formally empty shell has one too.", "In our tests against measurement (in arXiv:1505.05245 and arXiv:2007.11150), r²SCAN put the d states of Zn and Cd 1.6 to 3.2 eV too high.", "Energies are from the valence-band top, and states are counted down to −12 eV, or −17 for Cd 4d. A shell may have gaps between its marks, so its centre is a mean and needn't be a level. Weight in a distant band can pull a mark far out, and the centre too.", "The shares of the highest filled and the lowest empty state are means over any states that are degenerate with them. Those within 0.3 eV can differ, since a flatter band nearby can outweigh that state.", "The rest of the states lies in shells that aren't named, such as most elements' outer s, or in no orbital, as between the atoms. At the lowest empty state it is so large that the named shells are a poor description. Most metals' empty p shells aren't projected on, so their neighbours' counts and shares take in part of that weight.", "These states are calculated without spin–orbit coupling, which would split I 5p.", "The remaining notes are on the crystal's structure and ground state.", "The gap in r²SCAN+rVV10 is typically 20 to 30% too narrow, by our tests.", "With spin–orbit coupling a gap in r²SCAN+rVV10 is usually too narrow, so it needn't be nearer the real one than the gap without."], "caution": "Some of these results are doubtful; see the notes after them.", "structure": {"cell": {"a": 4.149, "b": 19.892, "c": 12.145, "beta": 97.46}, "sites": [["Cd", "4e", 0.2418, 0.1217, 0.3648], ["C", "4e", 0.0649, 0.6132, 0.5849], ["C", "4e", 0.1967, 0.1994, 0.8202], ["C", "4e", 0.2183, 0.5466, 0.6178], ["C", "4e", 0.2222, 0.5446, 0.9203], ["O", "4e", 0.0873, 0.1372, 0.821], ["N", "4e", 0.2102, 0.0111, 0.3898], ["N", "4e", 0.3322, 0.2132, 0.7303], ["H", "4e", 0.0392, 0.5106, 0.6401], ["H", "4e", 0.1244, 0.1094, 0.9864], ["H", "4e", 0.3347, 0.1778, 0.6705], ["H", "4e", 0.241, 0.6508, 0.5656], ["H", "4e", 0.3257, 0.5264, 0.5473], ["H", "4e", 0.4299, 0.2409, 0.2189], ["H", "4e", 0.4097, 0.5516, 0.6878], ["S", "4e", 0.1672, 0.2463, 0.4262], ["S", "4e", 0.2372, 0.6231, 0.9617], ["I", "4e", 0.3327, 0.6227, 0.3062]], "relaxed_in": "r²SCAN+rVV10", "starting_structure": "a measured one from the Crystallography Open Database"}, "values": {"filled_shells": {"Cd 4d": {"electrons_per_atom": 10.0, "centre_eV": -7.46, "lower_mark_eV": -8.1, "upper_mark_eV": -6.6}, "C 2p": {"electrons_per_atom": 2.5, "centre_eV": -4.97, "lower_mark_eV": -8.7, "upper_mark_eV": -3.1}, "O 2p": {"electrons_per_atom": 4.3, "centre_eV": -5.22, "lower_mark_eV": -9.8, "upper_mark_eV": -2.0}, "N 2p": {"electrons_per_atom": 3.9, "centre_eV": -4.87, "lower_mark_eV": -9.2, "upper_mark_eV": -0.9}, "H 1s": {"electrons_per_atom": 0.7, "centre_eV": -5.95, "lower_mark_eV": -10.6, "upper_mark_eV": -2.8}, "S 3p": {"electrons_per_atom": 4.4, "centre_eV": -2.1, "lower_mark_eV": -6.2, "upper_mark_eV": -0.4}, "I 5p": {"electrons_per_atom": 5.6, "centre_eV": -1.1, "lower_mark_eV": -2.7, "upper_mark_eV": -0.3}}, "shares_within_0.3_eV_of_the_valence_band_top_percent": {"S 3p": 44, "I 5p": 41, "N 2p": 10, "Cd 4d": 2, "C 2p": 1, "O 2p": 1, "the rest": 1}, "shares_within_0.3_eV_of_the_conduction_band_bottom_percent": {"C 2p": 29, "N 2p": 13, "S 3p": 9, "O 2p": 6, "I 5p": 5, "H 1s": 1, "the rest": 37}, "shares_of_the_highest_filled_state_percent": {"I 5p": 76, "S 3p": 15, "N 2p": 5, "Cd 4d": 2, "the rest": 1}, "shares_of_the_lowest_empty_state_percent": {"C 2p": 22, "N 2p": 12, "S 3p": 8, "I 5p": 6, "O 2p": 3, "H 1s": 2, "the rest": 47}}, "ground_state": {"method": "r²SCAN+rVV10", "program": "our DFT code", "energy_above_hull_meV_per_atom": 207, "magnetic_order": "none"}, "notes_on_the_results": {"notes": ["What a shell has below the lowest energy that is counted, as in the 2s bands of N, O and F, is left out, so its count can be short. That limit may run through a band here, so the marks and centres of H 1s may depend on it.", "The remaining notes are on the crystal's structure and ground state.", "The crystal's relaxation moved far from the starting structure.", "Its volume ends 5% smaller than in the measured structure from which it began. The calculation leaves out thermal and zero-point expansion.", "The ground state's band edges weren't searched for again with spin–orbit coupling, so its gap with that may be too wide."]}, "run_times": {"this_property": ["Our DFT code, r²SCAN+rVV10 single point with density of states (72 atoms, 54 k-points, 210-point k-mesh for the density of states): 4.8 min on 16 vCPUs (AMD EPYC)."]}}